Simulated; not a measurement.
{"material": "amorphous SiO₂/largely crystalline HfO₂ with an oxide layer of 75% Dy and 25% Sn", "family": "dipole layers between amorphous silica and largely crystalline hafnia", "design": {"dopant": "Dy", "codopant": "Sn", "share": 25}, "added_cations_1e14_per_cm2": {"Dy": 5.44, "Sn": 1.81}, "method": "Learned potentials made this structure. NEP89 quenched the two films, and PET-MAD relaxed them, and then, with every mass set to 25 u, melted the middle of the stack at 5000 K, held it at 3200 K for 4.5 ps, cooled it to 1400 K in 9 ps and then to 100 K, and relaxed it. r²SCAN in our DFT code at 500 eV (PAW, Γ point, dipole correction) then relaxed it for up to 12 steps, towards 0.12 eV/Å. Atoms tagged 0 stayed where the potentials put them, and those tagged 2 moved as one body. The undoped stacks' and crystalline oxides' values were calculated beforehand in our DFT code, with the same PAW files. A threshold shift is the vacuum step of a blank, which is the same stack with a layer of HfO₂, less this stack's. The learned potential is poor for open 4f shells, so it melted Y in place of Dy, and only the DFT relaxation tells the two apart. There Dy is trivalent, with its 4f electrons held in the core, so their levels are left out of the gap.", "check_against_measurements": "This method missed its check: for six elements, differences between mean shifts were 0.32 V off, where 0.25 was allowed and predicting no change gives 0.44. That supports a large change's direction, and not its size. The other quantities are unchecked. Measured with Dy alone, in other stacks: about −0.25 V from a 1 nm cap, of which an unknown share reached the interface (Van Elshocht et al., Journal of Vacuum Science and Technology B 27, 209, 2009). No measured shift was compared for Sn.", "limits": "There is no silicon channel, gate metal or fixed charge, and the layer was put at the interface by hand. The potentials have no explicit long-range electrostatics. PET-MAD's energies favour large dipoles more than r²SCAN's do, so it probably exaggerates differences between layers. The slab's free faces can set its gap. The melt's height is fixed by an assumed volume for each oxide, which the added thickness mostly repeats.", "note": "This is one small glass. Its step scatters from glass to glass by 0.6 to 1.2 V, depending on the layer, so only the mean of many is a prediction. A state's shares are as our DFT code divides it among the atoms, and another division would give other shares.", "caution": "Some of these results are doubtful; see the notes after them.", "zero_of_the_shifts": "The blank only adds HfO₂ to HfO₂, which should shift nothing, yet its vacuum step lies 0.26 ± 0.05 V from that of the stack with no layer, for an unknown cause. So the zero of these shifts is unsure by about that much, and those from the blank were mostly more negative than the measured ones. This layer's mean shift is negative from the blank and positive from the stack with no layer, so the calculation doesn't show which way it moves a threshold.", "threshold_shift_of_all_cells_V": {"mean": -0.245, "standard_error": 0.073, "cells": 123, "mean_from_the_stack_with_no_layer": 0.01}, "r2SCAN": {"vacuum_step_hafnia_less_silica_eV": -0.948, "slab_gap_eV": 3.33, "highest_filled_state_shares": {"O": 0.95, "Si": 0.0, "Hf": 0.05, "Dy": 0.0, "Sn": 0.0}, "lowest_empty_state_shares": {"O": 0.58, "Si": 0.02, "Hf": 0.03, "Dy": 0.07, "Sn": 0.3}, "threshold_shift_V": -0.577, "largest_force_left_eV_per_angstrom": 0.075, "dopants": {"Dy": {"effective_coordination_number": 5.46, "oxygen_bond_angstrom": 2.27, "share_of_its_oxygens_on_Si": 0.5, "share_of_its_oxygens_on_Hf": 0.42}, "Sn": {"effective_coordination_number": 4.36, "oxygen_bond_angstrom": 1.995, "share_of_its_oxygens_on_Si": 0.38, "share_of_its_oxygens_on_Hf": 0.25}}, "Si_O_Si_bridges": 42, "oxygens_on_one_Si": 12, "O_O_bonds": 0}, "structure_from_the_learned_potentials": {"cell_angstrom": [10.5, 10.5, 29.0], "elements": "O Si Si O O O Si O O O O Si O Si Si O Si Si O O O Si Si O O O O O O O O O Si O O O Si Si O O O Si O O O O Si O Si O Si O O O O Si O O Si Si O O Si Si O O Si O Si O O O Hf O O Hf O O Hf O O O Hf Hf Hf O O Hf O O Hf O O Hf O O O Hf O O O O O O Hf Hf O O O O O O O O O O O Hf Hf O O O O O O Hf Hf O O Hf O O Hf Hf Hf O O O O Hf O Hf Hf Hf Dy O O Dy Sn Dy O Dy Dy O Sn O Dy O O O O O O O O", "tags": "110111100111101011111011101101111001010000000011000001100111110010010000122122112221122122111222111111122111211212221221112122122211222221111221111111111111111111111", "positions_angstrom": [[1.571, 2.434, 9.229], [1.46, 7.876, 9.321], [0.545, 3.571, 8.782], [0.799, 8.533, 14.134], [10.021, 4.004, 9.973], [8.666, 3.018, 11.983], [6.425, 1.286, 13.506], [4.433, 6.752, 5.196], [5.133, 9.379, 5.692], [8.232, 9.693, 10.28], [4.842, 5.47, 9.476], [6.146, 7.683, 13.251], [3.604, 10.493, 14.935], [8.955, 9.348, 6.832], [4.176, 9.923, 13.558], [5.259, 4.156, 5.252], [9.532, 6.802, 10.8], [7.04, 9.977, 11.316], [7.456, 7.528, 14.118], [4.153, 1.912, 9.429], [5.329, 6.276, 13.023], [8.358, 6.497, 8.086], [2.759, 9.949, 10.962], [6.294, 2.853, 13.386], [2.468, 1.018, 11.224], [4.256, 7.725, 7.633], [8.392, 6.85, 9.668], [5.137, 8.706, 14.131], [6.817, 6.023, 8.009], [3.24, 9.33, 12.391], [6.408, 8.584, 11.879], [7.584, 0.456, 12.589], [4.905, 0.482, 9.336], [9.848, 2.943, 7.808], [9.446, 10.3, 8.046], [8.959, 5.573, 11.672], [4.066, 5.213, 5.63], [2.808, 2.313, 10.265], [5.896, 3.523, 7.662], [5.955, 1.586, 5.736], [10.474, 4.151, 5.519], [6.244, 3.152, 6.116], [1.408, 8.662, 7.869], [2.59, 8.597, 5.628], [10.284, 9.016, 5.907], [8.441, 7.936, 7.406], [8.532, 3.284, 10.355], [10.286, 0.626, 10.738], [6.064, 0.06, 6.35], [7.864, 3.404, 5.929], [1.165, 8.214, 6.336], [2.559, 4.74, 5.182], [1.379, 4.453, 7.685], [8.35, 1.819, 9.618], [1.571, 8.994, 10.462], [1.242, 4.994, 6.134], [0.971, 6.608, 6.165], [2.715, 6.781, 9.445], [0.548, 7.305, 13.124], [9.17, 0.382, 9.602], [6.029, 0.398, 10.47], [7.204, 4.138, 9.838], [9.262, 3.897, 6.594], [3.867, 6.323, 8.422], [3.844, 9.821, 9.764], [5.434, 0.229, 7.85], [4.122, 8.143, 6.035], [0.282, 6.854, 9.707], [6.134, 4.733, 8.723], [9.126, 5.378, 7.236], [7.634, 10.082, 6.193], [3.843, 5.244, 7.229], [3.803, 7.675, 18.429], [5.583, 7.656, 22.001], [5.582, 10.379, 21.808], [0.323, 2.484, 17.776], [9.082, 7.655, 22.0], [7.334, 5.169, 23.763], [8.401, 0.649, 16.217], [4.974, 0.99, 17.849], [9.085, 10.378, 21.808], [0.332, 2.728, 23.813], [9.082, 3.876, 23.39], [9.232, 10.36, 19.719], [8.423, 4.476, 16.975], [3.832, 5.17, 23.763], [9.081, 2.404, 22.0], [0.092, 7.482, 18.543], [3.832, 7.978, 23.815], [7.332, 2.728, 23.818], [7.238, 7.598, 18.3], [2.058, 6.591, 18.226], [3.59, 9.224, 19.698], [9.084, 9.125, 23.391], [0.333, 7.977, 23.814], [0.333, 10.42, 23.765], [9.555, 10.453, 14.886], [2.126, 5.116, 19.682], [7.084, 6.573, 20.037], [10.074, 4.314, 18.013], [4.48, 3.291, 16.188], [8.668, 6.597, 17.2], [7.003, 4.228, 18.28], [0.332, 5.17, 23.763], [2.083, 3.875, 23.389], [5.688, 5.117, 19.522], [3.859, 6.288, 20.143], [0.269, 8.45, 16.829], [7.332, 10.418, 23.765], [3.766, 1.249, 20.164], [7.832, 4.682, 14.946], [9.084, 5.129, 21.805], [1.769, 3.281, 18.964], [2.083, 10.378, 21.808], [5.583, 5.13, 21.807], [5.583, 2.404, 22.002], [7.322, 0.633, 20.006], [5.583, 3.876, 23.39], [7.332, 6.54, 22.289], [0.658, 9.128, 19.525], [0.459, 6.219, 20.147], [0.118, 3.356, 13.631], [2.083, 2.404, 22.0], [5.437, 6.466, 17.944], [3.833, 2.728, 23.816], [3.832, 1.289, 22.291], [3.554, 2.55, 17.713], [7.333, 7.977, 23.817], [2.082, 5.129, 21.806], [2.083, 9.125, 23.39], [0.307, 1.164, 20.152], [1.976, 0.86, 17.782], [0.332, 6.54, 22.288], [5.584, 9.126, 23.391], [0.331, 1.289, 22.29], [2.082, 7.656, 21.998], [3.832, 10.419, 23.766], [8.798, 8.478, 19.184], [5.074, 0.599, 12.932], [2.058, 0.082, 19.673], [5.723, 8.956, 18.462], [7.332, 1.29, 22.291], [3.832, 6.54, 22.289], [5.356, 0.067, 19.644], [9.184, 8.038, 15.306], [7.591, 9.27, 16.683], [1.779, 6.559, 12.452], [1.606, 9.864, 15.717], [9.115, 4.634, 13.375], [10.028, 1.202, 12.782], [9.983, 7.861, 11.962], [5.274, 9.852, 16.335], [3.48, 5.526, 11.858], [6.672, 0.857, 15.081], [1.943, 2.989, 14.391], [9.549, 0.728, 17.932], [5.447, 4.338, 14.602], [10.154, 6.275, 14.111], [3.408, 8.726, 16.829], [2.954, 3.665, 11.06], [3.33, 4.237, 13.766], [1.741, 2.978, 16.37], [9.076, 2.6, 16.361], [1.403, 1.124, 14.055], [4.119, 3.975, 19.02]]}, "structure_after_r2SCAN": {"cell_angstrom": [10.5, 10.5, 29.0], "elements": "O Si Si O O O Si O O O O Si O Si Si O Si Si O O O Si Si O O O O O O O O O Si O O O Si Si O O O Si O O O O Si O Si O Si O O O O Si O O Si Si O O Si Si O O Si O Si O O O Hf O O Hf O O Hf O O O Hf Hf Hf O O Hf O O Hf O O Hf O O O Hf O O O O O O Hf Hf O O O O O O O O O O O Hf Hf O O O O O O Hf Hf O O Hf O O Hf Hf Hf O O O O Hf O Hf Hf Hf Dy O O Dy Sn Dy O Dy Dy O Sn O Dy O O O O O O O O", "tags": "110111100111101011111011101101111001010000000011000001100111110010010000122122112221122122111222111111122111211212221221112122122211222221111221111111111111111111111", "positions_angstrom": [[1.574, 2.42, 9.185], [1.45, 7.868, 9.31], [0.545, 3.571, 8.782], [0.847, 8.585, 13.994], [10.03, 4.006, 9.971], [8.701, 3.023, 11.972], [6.416, 1.366, 13.336], [4.433, 6.752, 5.196], [5.133, 9.379, 5.692], [8.296, 9.691, 10.256], [4.84, 5.471, 9.475], [6.162, 7.698, 13.178], [3.671, 10.61, 14.791], [8.955, 9.348, 6.832], [4.209, 9.978, 13.432], [5.259, 4.156, 5.252], [9.518, 6.813, 10.768], [7.08, 9.977, 11.254], [7.442, 7.486, 14.074], [4.163, 1.92, 9.434], [5.316, 6.318, 12.943], [8.358, 6.497, 8.086], [2.73, 9.958, 10.916], [6.238, 2.928, 13.187], [2.451, 1.025, 11.198], [4.256, 7.725, 7.633], [8.365, 6.868, 9.66], [5.178, 8.773, 14.018], [6.817, 6.023, 8.009], [3.245, 9.331, 12.326], [6.469, 8.578, 11.809], [7.593, 0.508, 12.484], [4.893, 0.482, 9.32], [9.848, 2.943, 7.808], [9.446, 10.3, 8.046], [8.954, 5.58, 11.634], [4.066, 5.213, 5.63], [2.798, 2.313, 10.234], [5.896, 3.523, 7.662], [5.955, 1.586, 5.736], [10.474, 4.151, 5.519], [6.244, 3.152, 6.116], [1.408, 8.662, 7.869], [2.59, 8.597, 5.628], [10.284, 9.016, 5.907], [8.441, 7.936, 7.406], [8.54, 3.285, 10.349], [10.339, 0.662, 10.669], [6.064, 0.06, 6.35], [7.864, 3.404, 5.929], [1.165, 8.214, 6.336], [2.559, 4.74, 5.182], [1.379, 4.453, 7.685], [8.351, 1.824, 9.612], [1.543, 8.992, 10.444], [1.242, 4.994, 6.134], [0.971, 6.608, 6.165], [2.706, 6.776, 9.433], [0.59, 7.332, 13.03], [9.195, 0.4, 9.579], [6.063, 0.361, 10.388], [7.212, 4.137, 9.83], [9.262, 3.897, 6.594], [3.867, 6.323, 8.422], [3.816, 9.833, 9.724], [5.434, 0.229, 7.85], [4.122, 8.143, 6.035], [0.259, 6.853, 9.665], [6.134, 4.733, 8.723], [9.126, 5.378, 7.236], [7.634, 10.082, 6.193], [3.843, 5.244, 7.229], [3.83, 7.718, 18.174], [5.597, 7.764, 21.737], [5.596, 10.487, 21.544], [0.34, 2.489, 17.683], [9.097, 7.763, 21.736], [7.349, 5.278, 23.498], [8.426, 0.714, 16.003], [5.009, 1.047, 17.622], [9.099, 10.487, 21.544], [0.346, 2.837, 23.548], [9.097, 3.985, 23.125], [9.242, 10.4, 19.474], [8.478, 4.51, 16.846], [3.846, 5.278, 23.499], [9.095, 2.513, 21.736], [0.088, 7.527, 18.309], [3.846, 8.086, 23.551], [7.346, 2.836, 23.554], [7.267, 7.656, 18.033], [2.079, 6.639, 17.97], [3.611, 9.276, 19.441], [9.098, 9.234, 23.127], [0.347, 8.086, 23.55], [0.348, 10.528, 23.501], [9.547, 10.504, 14.654], [2.149, 5.183, 19.436], [7.088, 6.662, 19.783], [10.073, 4.304, 17.945], [4.464, 3.313, 16.0], [8.769, 6.639, 17.018], [7.014, 4.261, 18.088], [0.346, 5.278, 23.499], [2.097, 3.984, 23.125], [5.702, 5.198, 19.295], [3.879, 6.377, 19.887], [0.303, 8.543, 16.643], [7.347, 10.527, 23.501], [3.778, 1.323, 19.894], [7.874, 4.679, 14.828], [9.098, 5.238, 21.541], [1.819, 3.311, 18.806], [2.098, 10.486, 21.544], [5.597, 5.238, 21.542], [5.597, 2.513, 21.738], [7.343, 0.714, 19.737], [5.597, 3.984, 23.126], [7.346, 6.649, 22.025], [0.654, 9.18, 19.321], [0.488, 6.301, 19.904], [0.23, 3.415, 13.507], [2.097, 2.512, 21.736], [5.469, 6.522, 17.677], [3.847, 2.837, 23.551], [3.846, 1.398, 22.027], [3.558, 2.594, 17.553], [7.347, 8.086, 23.552], [2.096, 5.238, 21.542], [2.097, 9.234, 23.126], [0.315, 1.264, 19.854], [2.013, 0.887, 17.562], [0.346, 6.648, 22.024], [5.598, 9.234, 23.127], [0.345, 1.398, 22.026], [2.096, 7.764, 21.734], [3.847, 10.528, 23.502], [8.798, 8.533, 18.948], [5.087, 0.635, 12.756], [2.072, 0.1, 19.446], [5.752, 9.01, 18.236], [7.346, 1.398, 22.027], [3.846, 6.649, 22.024], [5.379, 0.131, 19.397], [9.238, 8.133, 15.114], [7.628, 9.323, 16.461], [1.783, 6.582, 12.312], [1.682, 9.931, 15.57], [9.194, 4.656, 13.318], [10.111, 1.258, 12.71], [9.963, 7.877, 11.92], [5.333, 9.922, 16.147], [3.5, 5.541, 11.778], [6.677, 0.97, 14.917], [2.036, 3.044, 14.314], [9.589, 0.706, 17.68], [5.492, 4.405, 14.484], [10.22, 6.306, 14.041], [3.442, 8.776, 16.586], [2.906, 3.675, 11.016], [3.368, 4.323, 13.665], [1.749, 3.073, 16.267], [9.121, 2.644, 16.202], [1.45, 1.192, 14.004], [4.128, 4.085, 18.777]]}, "notes_on_the_results": {"known_limit": "Where our DFT code holds a lanthanide's 4f shell in the core, it uses pslibrary's PAW files with an added f projector. That projector was set by agreement with VASP, so a repeat in VASP isn't wholly independent. "}, "run_times": ["melt and quench of 2 cells with the learned potential PET-MAD, 64 runs (165 atoms): 2,145 to 5,283 s each on 4 vCPUs (AMD EPYC, Intel Xeon).", "r²SCAN relaxation in our DFT code, 126 runs (165 atoms): 118 to 1,327 s each on 16 vCPUs (AMD EPYC, Intel Xeon).", "HSE06 single point in our DFT code, 4 runs (165 atoms): 868 to 1,175 s each on 16 vCPUs (AMD EPYC, Intel Xeon)."]}